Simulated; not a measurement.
{"formula": "LaMg2ZnP3", "space_group": "P6_3/mmc", "property": "lattice thermal conductivity", "of": {"temperature_K": 300}, "method": {"name": "the phonons' Boltzmann equation with three-phonon, four-phonon and isotope scattering, and wave-like tunnelling between branches, on forces from r²SCAN", "program": "The DFT code, phono3py 4.13 and FourPhonon 1.3, with our own scripts for the force constants", "known_error": "In our test of r²SCAN near 300 K on 44 crystals that are bonded in three dimensions, it lay typically 13% above single crystals' measured values and 50% above polycrystals', and one in ten was off by a factor of 2."}, "notes": ["The crystal is taken as perfectly ordered, and any mixing of its elements on one kind of site, as in a solid solution, would usually lower the conductivity, and greatly if their masses differ widely.", "The conductivity is a mean over directions, for the perfect lattice as it is at 0 K, whether or not that survives to this temperature.", "The force constants were fitted to the forces in 56 randomly displaced supercells, with Born charges found by perturbation theory with r²SCAN.", "The strongest bonds set the cubic forces' share, which says little of a loosely held atom.", "The carriers' medians are weighted by the heat that each mode carries, and that of the free path needn't be the product of the other two. These medians follow whichever modes still carry the heat, so more scattering can raise them.", "The carriers' speed along a direction is only its part that way, and the figures that name no direction are of the mean.", "Branches are counted from the lowest at each wavevector.", "The phonons' mesh has 507 wavevectors, and a listed mode's share of the heat is that of all its equivalent wavevectors together. The modes nearest Γ also stand for the longer waves that the mesh misses, so their shares, and those of the lowest frequencies, depend on the mesh.", "Tunnelling between branches is in the conductivity, and is left out of the shares of the heat and of the medians.", "The grains' walls are taken to scatter every phonon. The values by axis within one grain include tunnelling.", "An element's sites are numbered in the order in which the structure lists them.", "Wavevectors q are in the reciprocal axes of the conventional cell."], "structure": {"cell": {"a": 4.13, "c": 21.55}, "sites": [["La", "2a", 0, 0, 0], ["Mg", "4f", "1/3", "2/3", 0.6328], ["Zn", "2c", "1/3", "2/3", 0.25], ["P", "2d", "1/3", "2/3", 0.75], ["P", "4f", "1/3", "2/3", 0.0834]], "relaxed_in": "r²SCAN", "starting_structure": "a calculated one, made by putting other elements into a structure from the Materials Project or the Crystallography Open Database and relaxing it with the learned potential PET-OMat"}, "values": {"conductivity_W_per_m_K": 8.4, "conductivity_by_axis_W_per_m_K": {"a": 10, "b": 10, "c": 4.3}, "isotopically_pure_conductivity_W_per_m_K": 8.7, "conductivity_in_100_nm_grains_W_per_m_K": 4.9, "conductivity_by_axis_within_one_100_nm_grain_W_per_m_K": {"a": 6.6, "b": 6.6, "c": 1.6}, "frequency_below_which_heat_is_carried_in_100_nm_grains_cm-1": {"50%": 84, "90%": 186}, "percent_of_heat_by_the_lowest_three_branches_in_100_nm_grains": 20, "lattice_thermal_diffusivity_mm2_per_s": 5.1, "isochoric_heat_capacity_MJ_per_m3_K": 1.65, "heat_carriers": {"median_free_path_nm": 44, "median_speed_km_per_s": 2.9, "median_lifetime_ps": 15, "percent_of_heat_capacity_that_carries_half_the_heat": 1.5}, "heat_carriers_along_the_best_direction": {"median_speed_km_per_s": 2.1, "median_lifetime_ps": 12, "percent_of_heat_capacity_that_carries_half_the_heat": 1.2}, "heat_carriers_along_the_worst_direction": {"median_speed_km_per_s": 2.5, "median_lifetime_ps": 95, "percent_of_heat_capacity_that_carries_half_the_heat": 0.09}, "frequency_below_which_heat_is_carried_cm-1": {"50%": 61, "90%": 166}, "percent_of_heat_by_frequency_cm-1": {"0 to 40": 28, "40 to 60": 21, "60 to 80": 13, "80 to 100": 13, "100 to 120": 7, "120 to 140": 2, "140 to 160": 4, "160 to 180": 4, "180 to 200": 3, "over 200": 4}, "percent_of_heat_by_branch": {"1": 13, "2": 16, "3": 4, "4": 4, "5": 17, "6": 4, "7 to 42": 42}, "modes_that_carry_the_most_heat": [{"branch": 2, "at": "q = (1/13, 0, 1/3)", "equivalent_wavevectors": 12, "frequency_cm-1": 30, "speed_km_per_s": 3.2, "lifetime_ps": 99, "percent_of_heat": 6.1}, {"branch": 2, "at": "q = (1/13, 0, 0)", "equivalent_wavevectors": 6, "frequency_cm-1": 25, "speed_km_per_s": 3.4, "lifetime_ps": 120, "percent_of_heat": 5.3}, {"branch": 5, "at": "q = (0, 0, 1/3)", "equivalent_wavevectors": 2, "frequency_cm-1": 29, "speed_km_per_s": 5.3, "lifetime_ps": 180, "percent_of_heat": 4.8}, {"branch": 5, "at": "q = (1/13, 0, 0)", "equivalent_wavevectors": 6, "frequency_cm-1": 43, "speed_km_per_s": 5.9, "lifetime_ps": 37, "percent_of_heat": 4.8}, {"branch": 1, "at": "q = (1/13, 0, 1/3)", "equivalent_wavevectors": 12, "frequency_cm-1": 29, "speed_km_per_s": 3.2, "lifetime_ps": 71, "percent_of_heat": 4.4}, {"branch": 5, "at": "q = (1/13, 0, 1/3)", "equivalent_wavevectors": 12, "frequency_cm-1": 49, "speed_km_per_s": 5.3, "lifetime_ps": 25, "percent_of_heat": 4.2}, {"branch": 1, "at": "q = (1/13, 0, 0)", "equivalent_wavevectors": 6, "frequency_cm-1": 20, "speed_km_per_s": 2.9, "lifetime_ps": 91, "percent_of_heat": 2.9}, {"branch": 1, "at": "q = (1/13, 1/13, 1/3)", "equivalent_wavevectors": 12, "frequency_cm-1": 40, "speed_km_per_s": 2.7, "lifetime_ps": 38, "percent_of_heat": 1.4}], "heat_capacity_weighted_anharmonic_linewidth_percent_of_frequency": 1.2, "cubic_forces_at_classical_thermal_displacements_percent_of_harmonic": 19, "four_phonon_percent_of_heat_carrying_phonons_scattering": 6, "tunnelling_percent_of_conductivity": 1}, "ground_state": {"method": "r²SCAN", "program": "dft", "energy_above_hull_meV_per_atom": 0, "magnetic_order": "none"}, "notes_on_the_results": {"notes": ["The conductivity would be 7% higher without four-phonon scattering, and 3% lower in the relaxation-time approximation.", "Our own correction for the longest sound waves, which phono3py's mesh samples poorly, gives 13% of the conductivity.", "By the fitted force constants, the lowest optical mode at Γ is 33 cm⁻¹, moving the atoms mostly perpendicular to c, with 63% of its kinetic energy on La, 22% on P (22% on P2) and 15% on Mg; and the lowest mode of the waves that double the cell, at A, is 20 cm⁻¹, moving the atoms mostly perpendicular to c, with 42% of its kinetic energy on La, 26% on P (17% on P2), 19% on Zn and 13% on Mg. Under 40 cm⁻¹ the fit can be off by tens of cm⁻¹, and can hide a weak instability. A mode can be low because its atoms are heavy, so these shares needn't show which atom is held most loosely.", "A separate calculation of its harmonic spectrum, by frozen waves, found no imaginary mode at its own wavevectors.", "The remaining notes are on the crystal's structure and ground state.", "At its size, the gap in r²SCAN is typically 20 to 40% too narrow, by our tests, and can be under half the real one."]}, "run_times": {"this_property": ["Drawing of randomly displaced supercells: 1 s on 4 vCPUs (AMD EPYC).", "r²SCAN single point, 60 runs: from 9 s (70 atoms, 4 k-points) to 54 s (70 atoms, 24 k-points) on 16 vCPUs (AMD EPYC), summing to 15 min.", "r²SCAN DFPT permittivity and Born charges with their ground state (14 atoms, 98 k-points, 200-point k-mesh for the density and further k-points of its own for the field's response): 68 s on 16 vCPUs (AMD EPYC).", "phono3py and FourPhonon, phonon Boltzmann transport with three-phonon scattering and randomly sampled four-phonon processes, after a fit of force constants to given forces (14 atoms, 507 three-phonon q-points): 2.0 min on 16 vCPUs (Intel Xeon).", "Together these used 4.9 vCPU-hours."]}}